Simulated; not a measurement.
{"formula": "Ta2Nb3Fe", "space_group": "Cmmm", "property": "magnetic moments under pressure", "method": {"name": "r²SCAN, from cells of slightly less and more volume with the shape and atoms relaxed, at 0 K", "program": "dft", "known_error": "In our tests of r²SCAN on three strongly magnetic metals, the net moment's fall with pressure was within 12% of the measured one in two of them, but three times too small in YFe₂, and in 29 crystals whose d ln m/d ln V was 1 or more, another meta-GGA found no magnetic order in half, and typically differed by a factor of two in the rest."}, "notes": ["The values leave out spin–orbit coupling.", "The remaining notes are on the crystal's structure and ground state.", "r²SCAN puts the magnetic metals Cr, Fe and Co too low in energy beside many of their compounds, so one that has been made can seem unstable, most of all where that element is among its competing phases.", "r²SCAN can give a metal moments that are too large, or that the real one lacks, and can choose the wrong order."], "structure": {"cell": {"a": 4.666, "b": 13.311, "c": 3.256}, "sites": [["Ta", "4i", 0, 0.3397, 0], ["Nb", "2a", 0, 0, 0], ["Nb", "4j", 0, 0.1641, 0.5], ["Fe", "2c", 0.5, 0, 0.5]], "relaxed_in": "r²SCAN", "starting_structure": "a calculated one from the Alexandria database"}, "values": {"log_moment_slope_with_log_volume": 3.45, "hydrostatic_bulk_modulus_GPa": 174}, "ground_state": {"method": "r²SCAN", "program": "dft", "energy_above_hull_meV_per_atom": 74, "magnetic_order": "antiferromagnetic"}, "notes_on_the_results": {"notes": ["With 2% less and more volume (steps of 0.02 in ln V), and the shape and atoms relaxed, in the same magnetic order, the pressure changes by +3.64 and −3.33 GPa, which is a bulk modulus of 174 GPa. Each 1% of volume changes a by 0.33%, b by 0.26% and c by 0.41%.", "The integral of the spin density's size, which is 0.56 μB per atom, changes by −7.00% when squeezed and by +6.82% when stretched, so d ln m/d ln V is 3.45."]}, "run_times": {"this_property": ["r²SCAN relaxation in a fixed cell, 6 runs (12 atoms, 432 k-points, spin-polarised): from 62 s (3 steps) to 2.0 min (2 steps) on 16 vCPUs, summing to 8.9 min."]}}